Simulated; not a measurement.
{"step": "Ti(C2H5)F3* + H* → TiF3* + C2H6*", "face": "Al₃Ti(110)", "about": "Part of a network of reactions for the thermal atomic layer deposition of Al3Ti on itself. The slab was cut from the crystal at rev-vdW-DF2's lattice (a = 3.833, c = 8.610 Å), and is 8.1 Å thick, with its lowest 57% of atoms held and Al outermost. In rev-vdW-DF2 it had the lowest surface energy of 23 endings of 9 low-index faces that aren't polar, each in its smallest cell, at chemical potentials midway between those of the film's equilibria with its two neighbouring solids. In rev-vdW-DF2's tests of this slab with Cl, CO and an adatom, a finer k-mesh than the energies' moved an energy of adsorption by up to 0.03 eV (1.9%), a wider cell (where the site was the same) by 0.007 eV (0.5%), and more held layers by 0.07 eV (4.5%), where the percentages are of those energies' mean size.", "method": "Plane-wave PAW DFT in our DFT code. rev-vdW-DF2 made the structures and vibrations, from starts that learned potentials proposed, and r²SCAN+rVV10, optB88-vdW and RPBE are single points on those structures. optB88-vdW is close kin to rev-vdW-DF2, so their agreement shows little, and RPBE has no dispersion, so it binds large fragments too weakly. A star marks what is adsorbed. Each fragment is alone in its cell on a clean face, where a film that grows is crowded and rough. Energies are electronic, with no zero-point energy unless they say so. The slab is Al66Ti18, with its lowest 48 atoms held, in a cell of 1.40 nm² by 27.5 Å, with a dipole correction. Its k-mesh is 2×2 shifted for structures and 3×3 shifted for energies, which are extrapolated from a Gaussian smearing of 0.2 eV. Each energy had a search for lower electronic states. rev-vdW-DF2's also tested for a magnet, and the other methods have spin only where it found one. Wavenumbers are with the slab held still, so by the reduced mass the stretch of a bond to one of its atoms is too low, by up to about half where that atom is much the lighter. Reactants and products are each at their lowest found, and apart, from runs that aren't among those timed here. Atoms count as bonded within 1.22 times the sum of their covalent radii plus 0.1 Å, and hollows of different stacking aren't told apart.", "search": "The learned potential PET-MAD began 18 scans and 40 guesses with the bonds half made, and refined the lowest, which it also tried at 24 other places. Another learned potential climbed from 32 copies of the lowest tops. DFT tried 4 of the lowest paths, and a lower one may exist. Moves between sites and conformers are taken to be faster than the step. One calculator jumped between all these structures, which is the likely cause of any warning on its trajectory's energy.", "known_errors": ["Against 15 barriers of small molecules on Ru, Rh, Ir and NiAl, derived from measurements (three are those of functionals that match molecular beams, one of them RPBE), the mean absolute error was 0.41 eV (46% of the mean size) in rev-vdW-DF2, 0.50 (55%) in r²SCAN+rVV10, 0.35 (39%) in optB88-vdW and 0.16 (18%) in RPBE. On average rev-vdW-DF2 put the 7 from the gas 0.56 eV (77%) too low, the 5 splittings on the surface 0.29 eV (31%) too low and the 3 recombinations 0.28 eV (22%) too high. In rev-vdW-DF2, 29 differences between them of over 0.2 eV (0.87 on average) were 58% off, and 86% had the right sign. So rev-vdW-DF2 missed our pass mark (0.2 eV and 25%, with differences under 50% off and 85% right in sign). RPBE met it. Trends between faces are barely tested. No measured case had a halogen, a precursor or a large ligand, or was on Mo or a silicide.", "In all 26 whole reactions that were checked against tabulated enthalpies (of metal halides, carbonyls and RuO₄), all four methods put the way from the gaseous precursor to the film too far uphill, by a mean 1.6 to 1.9 eV a molecule (47% to 57% of the mean size). Their spread doesn't show this error, and how it's shared among the steps is unknown.", "A random 162 steps were searched again on PET-MAD alone, about three times as hard and from another seed. In rev-vdW-DF2 its top was over 0.1 eV lower (about 14% of a typical barrier) in 24, and that much higher in 11. Only 10 of the lower ones were converged saddles that lead to the products, and those were at most 0.5 eV lower.", "As a test of the program alone, VASP made r²SCAN+rVV10 single points on the same structures for 1099 steps of smaller fragments without spin. Its barriers differed from our DFT code's by a mean 0.004 eV (0.6% of their mean size), and by at most 0.03."], "outcome": "The top is a saddle that was converged on DFT's forces, with a negative curvature along its mode. DFT relaxations from its two sides gave the structures before and after it. Those could stop at 0.05 eV/Å, so either may be a shelf and no true minimum.", "top_above_the_reactants_eV": {"rev-vdW-DF2": 0.76, "r²SCAN+rVV10": 0.78, "optB88-vdW": 0.75, "RPBE": 0.51, "range": "0.27 eV, 39% of their mean size (0.03 eV without RPBE)"}, "reaction_energy_eV": {"rev-vdW-DF2": 0.07, "r²SCAN+rVV10": 0.03, "optB88-vdW": 0.05, "RPBE": -0.43, "range": "0.50 eV, 345% of their mean size (0.04 eV without RPBE)", "signs": "differ, but only by RPBE's"}, "rates": {"about": "By transition-state theory, at kT/h over the highest in free energy of the top and the two sides, with no tunnelling, diffusion or count of equivalent paths. Where two fragments meet, a constant is per site, and is to be multiplied by both coverages. The adsorbate's atoms vibrate harmonically on a rigid slab, with imaginary modes and those under 50 cm⁻¹ raised to that, which understates the entropy of what is loosely bound.", "°C": [200, 300, 400], "forward": {"rev-vdW-DF2_zero_point_change_to_the_top_eV": -0.02, "rev-vdW-DF2_prefactor_over_the_top_at_300_°C_per_s": "2.5e+13", "log10_rate_constant_per_s": {"rev-vdW-DF2": [5.4, 6.9, 7.9], "r²SCAN+rVV10": [5.2, 6.7, 7.8], "optB88-vdW": [5.5, 6.9, 7.9], "RPBE": [8.0, 9.0, 9.7], "range": [2.8, 2.3, 1.9], "range_without_RPBE": [0.3, 0.2, 0.1]}}, "backward": {"rev-vdW-DF2_zero_point_change_to_the_top_eV": -0.13, "rev-vdW-DF2_prefactor_over_the_top_at_300_°C_per_s": "4.0e+10", "log10_rate_constant_per_s": {"rev-vdW-DF2": [4.7, 5.7, 6.4], "r²SCAN+rVV10": [4.0, 5.2, 6.0], "optB88-vdW": [4.5, 5.6, 6.3], "RPBE": [2.0, 3.5, 4.5], "range": [2.7, 2.2, 1.9], "range_without_RPBE": [0.7, 0.5, 0.4]}}}, "in_rev-vdW-DF2": {"apart": {"Ti(C2H5)F3*": "Ti to 4 Al and 1 Ti; C to 1 Al; F to 1 Al (×3)", "H*": "H to 2 Al and 1 Ti", "TiF3*": "Ti to 4 Al and 1 Ti; F to 1 Al (×3)", "C2H6*": "no bond to the slab"}, "along_the_path": {"before": {"eV_against_the_top_on_the_structures_mesh": -0.26, "parting_Ti1–C2_Å": 2.12, "forming_C2–H12_Å": 2.17, "bonded": "Ti to 4 Al and 1 Ti; F to 1 Al (×3); H to 1 Al"}, "top": {"eV_against_the_top_on_the_structures_mesh": 0.0, "parting_Ti1–C2_Å": 2.28, "forming_C2–H12_Å": 1.53, "bonded": "Ti to 4 Al and 1 Ti; F to 1 Al (×3); H to 1 Al"}, "after": {"eV_against_the_top_on_the_structures_mesh": -0.68, "parting_Ti1–C2_Å": 3.2, "forming_C2–H12_Å": 1.11, "bonded": "Ti to 4 Al and 1 Ti; F to 1 Al (×3)"}}, "at_the_top": {"bonds_to_the_slab_Å": {"Ti1–Al(s)": [2.75, 2.86, 2.92, 3.03], "Ti1–Ti(s)": [2.83], "F9–Al(s)": [1.85], "F10–Al(s)": [1.84], "F11–Al(s)": [1.88], "H12–Al(s)": [1.94]}, "own_bonds_Å": {"Ti1–C2": 2.28, "C2–C5": 1.52, "Ti1–F9": 2.03, "Ti1–F10": 2.08, "Ti1–F11": 2.0, "Ti1–H12": 1.8}, "bader_charge_e": -1.76, "bader_charges_e": {"Ti1": 1.43, "C2": -0.22, "C5": 0.03, "F9": -0.86, "F10": -0.87, "F11": -0.85}, "work_function_eV": {"clean": 4.3, "with_it": 4.22}, "d_band_centre_of_the_bonded_atoms_when_clean_eV": 1.23, "largest_move_of_a_slab_atom_Å": 0.15, "wavenumbers_cm-1": "852i 66 77 110 118 136 158 167 184 207 220 283 308 313 335 363 388 414 442 666 762 900 975 1036 1144 1201 1358 1396 1429 1440 1594 2857 2914 2972 2989 3010", "structure_Å": "Ti1 0.00 0.00 1.48; C2 1.10 0.79 3.31; H3 0.58 -0.06 3.79; H4 0.68 1.72 3.71; C5 2.60 0.70 3.52; H6 3.01 -0.25 3.12; H7 2.87 0.75 4.59; H8 3.13 1.53 3.01; F9 1.22 -1.60 1.81; F10 -1.45 -1.46 1.80; F11 -1.44 1.34 1.88; H12 1.13 1.34 1.89; Ti(s) -0.16 -0.12 -1.33; Al(s) -1.57 -2.19 0.11; Al(s) 1.23 2.01 0.07; Al(s) 1.24 -2.24 0.07; Al(s) -1.56 1.98 0.12"}}, "doubts": ["Some of these results are doubtful; see the notes after them."], "notes_on_the_results": {"doubts": ["TiF3* has a moment in r²SCAN+rVV10 that differs from rev-vdW-DF2's by over 2 μB, so that energy may include the slab's own magnetism."]}, "run_times": ["a search for a fragment's poses with the learned potential PET-MAD (95 atoms): 986 s on 16 vCPUs (Intel Xeon).", "a search for a step's saddles with the learned potential PET-MAD (96 atoms): 2,378 s on 16 vCPUs (Intel Xeon).", "rev-vdW-DF2 search for a saddle and its ends in our DFT code, with the learned potential PET-MAD choosing the steps, 2 runs (96 atoms): 354 to 744 s each on 16 vCPUs (AMD EPYC).", "rev-vdW-DF2 relaxation of a slab in our DFT code (84 atoms): 22 s on 16 vCPUs (AMD EPYC).", "rev-vdW-DF2 single point on a slab in our DFT code, with a search for lower electronic states, 3 runs (84 to 96 atoms): 15 to 641 s each on 16 vCPUs (AMD EPYC, Intel Xeon).", "r²SCAN+rVV10 single point on a slab in our DFT code, with a search for lower electronic states, 2 runs (84 to 96 atoms): 85 to 184 s each on 16 vCPUs (AMD EPYC).", "optB88-vdW single point on a slab in our DFT code, with a search for lower electronic states, 2 runs (84 to 96 atoms): 29 to 42 s each on 16 vCPUs (AMD EPYC).", "RPBE single point on a slab in our DFT code, with a search for lower electronic states, 2 runs (84 to 96 atoms): 21 to 31 s each on 16 vCPUs (AMD EPYC).", "searches for saddles and their ends with a learned potential, and not DFT (96 atoms): 17 s on one shared H100.", "rev-vdW-DF2 force constants of an adsorbate by finite differences in our DFT code, 2 runs (96 atoms): 628 to 732 s each on 16 vCPUs (AMD EPYC, Intel Xeon)."]}